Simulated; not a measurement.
{"formula": "Sr4CaYCu4Ga2O14", "space_group": "C2", "property": "altermagnetism and spin splitting", "method": {"name": "r²SCAN", "program": "The DFT code and BoltzTraP2 26.3.1", "known_error": "Its classing of a given order agreed with a second analysis for all 137 antiferromagnets in our tests, and r²SCAN overstated the largest splitting by 40% in the one metal that we set against photoemission (Yang et al., arXiv:2405.12575)."}, "notes": ["These values belong to the calculated collinear order, which may well not be the real one, and another order would have others.", "The remaining notes are on the crystal's structure and ground state.", "Without a U, r²SCAN can turn an insulating oxide or halide with moments into a metal.", "r²SCAN can give a metal moments that are too large, or that the real one lacks, and can choose the wrong order."], "caution": "Some of these results are doubtful; see the notes after them.", "values": {"is_altermagnet": true, "largest_spin_moment_within_a_sphere_μB": 0.28, "wave_type": "d", "mean_splitting_in_the_top_1_eV_of_filled_states_eV": 0.004, "mean_splitting_in_the_bottom_1_eV_of_empty_states_eV": 0.0, "largest_splitting_in_those_filled_states_eV": 0.025, "largest_spin_polarisation_of_a_current_percent": null, "is_clearly_below_other_sorts_of_order": false, "best_other_order_less_best_altermagnet_meV_per_magnetic_atom": 0.0}, "structure": {"cell": {"a": 23.675, "b": 5.33, "c": 5.417, "beta": 103.24}, "sites": [["Sr", "4c", 0.1496, 0, 0.1378], ["Sr", "4c", 0.1514, 0.4999, 0.6653], ["Ca", "2a", 0, 0.0015, 0], ["Y", "2b", 0, 0.5015, 0.5], ["Cu", "4c", 0.0729, 0.0019, 0.5731], ["Cu", "4c", 0.0728, 0.502, 0.0739], ["Ga", "4c", 0.2499, 0.4565, 0.3202], ["O", "4c", 0.0635, 0.2546, 0.8113], ["O", "4c", 0.0635, 0.7465, 0.8082], ["O", "4c", 0.0661, 0.2569, 0.322], ["O", "4c", 0.0661, 0.7481, 0.3209], ["O", "4c", 0.1762, 0.0194, 0.7164], ["O", "4c", 0.1758, 0.5221, 0.1399], ["O", "4c", 0.2492, 0.1037, 0.3621]], "relaxed_in": "r²SCAN", "starting_structure": "a calculated one from the Materials Project"}, "ground_state": {"method": "r²SCAN", "program": "dft", "energy_above_hull_meV_per_atom": 5, "magnetic_order": "antiferromagnetic"}, "notes_on_the_results": {"notes": ["In the calculated order, spins are opposed in all of the Cu2–Cu2 pairs at 3.36 Å and in all of the Cu1–Cu1 pairs at 3.36 Å. An element's sites are numbered as they come in the structure. The real crystal's pattern can be another.", "It is an altermagnet, of d-wave type. No translation or inversion takes one spin's atoms to the other's, but a twofold rotation does. So the two spins' bands are split, with a sign that changes across two surfaces through Γ. Of the orders that were searched, the best that isn't an altermagnet lies within 4 meV per Cu of it, which is too close to rank. That compares the best order of each sort on the structure and k-points of the search's rougher runs, and so leaves out what each gains by relaxing. The two oppose about the same shares of the near pairs of spins, so a list of orders by those shares may show them as one. An order that alternates from cell to cell is no altermagnet. For each of the 5 distinct ways to double the cell, the one that is most like this order was also run, with no atom moved from this order's own relaxed structure. The lowest of those, which alternates across the (100) planes, lies within 4 meV per Cu of it, which is too close to rank. The energy that is given for the best other order counts the lowest of the doubled cells too.", "The splittings leave out spin–orbit coupling, and are between each band and the same band of the other spin at its k-point. A mean splitting is over a mesh of 251 k-points that is skewed to keep off the planes where symmetry allows no splitting. The largest splitting found in the top 1 eV of the filled states is 0.025 eV, between −0.94 and −0.92 eV from the Fermi level, at a point near k = (0.2, 0.33, −0.2). Bands are paired in order of energy, which understates a splitting where they cross. By BoltzTraP2, at 300 K and with one relaxation time for both spins, a current is polarised by 0% at most, which is less than the k-mesh resolves. Here k is in the reciprocal axes of the conventional cell."]}, "run_times": {"this_property": ["r²SCAN single point with band energies (26 atoms, 320 k-points, bands at 125 k-points, spin-polarised): 3.3 min on 16 vCPUs (AMD EPYC).", "BoltzTraP2, band interpolation and Boltzmann transport for one spin (26 atoms, 5 bands, 338 irreducible k-points): 2 s on 16 vCPUs (AMD EPYC).", "r²SCAN single point, 7 runs (spin-polarised): from 92 s (26 atoms, 160 k-points) to 6.8 min (52 atoms, 80 k-points) on 16 vCPUs (AMD EPYC), summing to 28 min.", "Together these used 8.5 vCPU-hours."]}}